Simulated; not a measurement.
{"material": "amorphous In₆₅Sn₂₅Si₁₀ oxide", "family": "amorphous oxide semiconductors", "design": {"base": "In", "second": "Si", "second_percent": 10, "third": "Sn", "third_percent": 25, "fourth": null, "fourth_percent": 0}, "nominal_atomic_percent": {"In": 24.3, "O": 62.62, "Si": 3.74, "Sn": 9.35}, "method": "One cell of this glass, which learned potentials quenched from the melt and DFT then relaxed. One cell's values scatter about the glass's. Springs kept the hot anions from pairing. So fast a quench leaves more disorder than a real glass has, and the composition may really crystallise or unmix. VASP then calculated the cells in r²SCAN+rVV10 at one k-point, without spin. A cell counts as relaxed if no force is over 0.15 eV/Å. A learned potential proposes how the ions follow a strain or a field, and directions in which it slides are pinned. That can leave one cell's modulus a fifth too high. The moduli are Voigt's averages, an upper bound. Neighbours are counted within 1.32 times the cation's usual distance to its three nearest anions, and their means are over the cations. The mean bond length averages each kind of bond's median. The formation energy is from the elements' crystals and molecules, whose runs had their own cutoff and k-meshes, with no correction. The electrons' responses are plain r²SCAN's. The spectrum is of independent electrons on a finer mesh, with the empty bands raised by HSE06's shift. Tauc's line is fitted where α is 30,000 to 200,000 per cm, and no gap is given where it ends well below the cells' lowest transitions. The index is at 633 nm, from ε∞ in a finite field, with that spectrum's dispersion.", "check_against_measurements": {"summary": "Against measurements on dense films and bulk glasses of oxides and oxynitrides, this method's mean error, and its root-mean-square error in a change, were: density 1% low and 5% (45 cases); Young's modulus 18% low and 21% (29 cases); index 1% high and 3% (34 cases); dielectric constant κ 3% low and 37% (76 cases); Tauc gap 13% low and 23% (31 cases, and 1 with no value). Over amorphous materials of all sorts, they were 1% high and 2% for 50 bond lengths, and 1% high and 13% for 53 coordination numbers. No formation energy or thermal conductivity was compared.", "properties": {"density": {"bar": "met", "least_change_taken_as_resolved": "12%"}, "Young's modulus": {"bar": "missed, with an error in a change of 21% (23% among films), against a bar of 11% and 64% for predicting no change", "least_change_taken_as_resolved": "26%"}, "refractive index": {"bar": "missed, with an error in a change of 4.1% among films, against a bar of 3.5% and 19% for predicting no change", "least_change_taken_as_resolved": "7%"}, "dielectric constant κ": {"bar": "missed, with an error in a change of 37% (45% among films), against a bar of 15% and 90% for predicting no change", "least_change_taken_as_resolved": "57%"}, "mean bond length": {"bar": "missed, with an error in a change of 2.7% among films, against a bar of 2% and 22% for predicting no change", "least_change_taken_as_resolved": "4%"}, "mean coordination number": {"bar": "missed, with an error in a change of 13% (15% among films), against a bar of 10% and 69% for predicting no change", "least_change_taken_as_resolved": "17%"}}}, "atoms_in_the_cell": {"In": 24, "O": 62, "Si": 3, "Sn": 10}, "density_g_per_cm3": 6.527, "youngs_modulus_gpa": 105.98, "mean_coordination": 5.649, "mean_bond_length_angstrom": 2.113, "formation_energy_ev_per_atom": -1.87, "bulk_modulus_gpa": 114.466, "shear_modulus_gpa": 39.378, "failures": [], "structure_from_the_learned_potential": {"cubic_cell_side_angstrom": 10.872, "positions_angstrom": {"In": [[1.853, 3.712, 1.247], [0.729, 9.334, 6.943], [9.794, 3.72, 10.517], [10.115, 0.863, 1.405], [4.27, 8.488, 2.606], [3.594, 8.501, 5.805], [4.692, 0.539, 1.147], [5.853, 0.16, 4.184], [0.096, 3.44, 4.309], [1.803, 1.272, 9.842], [2.631, 3.868, 7.022], [3.862, 1.056, 7.099], [5.713, 4.529, 7.87], [8.506, 6.057, 5.235], [5.495, 5.558, 3.672], [2.515, 6.62, 8.569], [7.666, 8.488, 3.386], [4.954, 3.17, 10.514], [7.578, 3.038, 5.678], [1.816, 0.649, 4.164], [7.412, 3.091, 2.472], [8.643, 7.124, 8.454], [7.12, 9.286, 0.326], [10.262, 6.12, 1.673]], "O": [[5.828, 3.559, 4.345], [1.554, 7.807, 4.182], [7.48, 1.501, 3.928], [0.178, 0.167, 8.037], [7.572, 9.905, 5.037], [1.429, 2.511, 8.206], [9.198, 1.943, 9.041], [6.95, 2.584, 7.639], [5.101, 6.877, 1.391], [6.6, 1.836, 10.1], [2.044, 2.539, 3.053], [0.495, 2.298, 0.282], [10.817, 8.097, 1.446], [5.397, 2.43, 1.802], [7.721, 7.707, 1.505], [7.186, 7.548, 9.865], [10.132, 3.84, 6.704], [3.476, 4.847, 0.271], [9.203, 9.968, 2.883], [3.931, 6.889, 4.299], [8.765, 5.319, 0.57], [8.967, 1.411, 6.189], [6.128, 4.829, 9.939], [1.563, 4.7, 5.39], [4.002, 0.769, 3.37], [6.578, 4.906, 2.025], [5.671, 0.382, 6.324], [3.444, 9.657, 0.945], [5.497, 10.184, 10.31], [8.72, 10.567, 0.152], [7.608, 7.959, 6.917], [4.837, 8.907, 7.616], [3.583, 4.69, 3.035], [7.743, 10.835, 8.384], [2.613, 7.195, 1.449], [1.125, 5.203, 8.11], [6.059, 9.924, 2.184], [10.101, 8.642, 8.551], [8.857, 4.089, 4.232], [3.177, 0.076, 8.807], [4.898, 9.205, 4.419], [6.828, 6.918, 4.373], [0.807, 1.885, 5.558], [9.453, 5.181, 8.853], [8.855, 2.533, 1.158], [0.695, 5.002, 2.907], [1.224, 10.135, 2.596], [2.066, 7.821, 6.97], [0.538, 5.005, 0.252], [2.032, 8.539, 9.656], [3.539, 2.489, 5.608], [3.3, 1.972, 0.271], [3.906, 5.53, 7.39], [0.492, 10.58, 10.746], [9.525, 7.191, 3.655], [4.08, 7.113, 9.951], [2.51, 10.425, 5.918], [9.976, 6.456, 6.697], [7.178, 4.969, 6.49], [4.245, 2.948, 8.339], [10.398, 1.471, 3.392], [10.572, 9.844, 5.185]], "Si": [[7.52, 1.635, 8.813], [3.758, 6.416, 0.548], [10.475, 5.168, 7.568]], "Sn": [[9.134, 0.345, 4.521], [10.61, 1.973, 7.243], [4.04, 2.8, 3.62], [10.836, 8.743, 3.453], [6.952, 6.104, 0.461], [1.537, 9.006, 0.724], [2.178, 5.924, 3.983], [9.706, 10.397, 9.358], [6.695, 9.655, 6.973], [3.997, 9.22, 9.468]]}}, "structure_relaxed_by_dft": {"cubic_cell_side_angstrom": 10.849, "positions_angstrom": {"In": [[1.844, 3.721, 1.246], [0.703, 9.266, 6.926], [9.787, 3.71, 10.473], [10.103, 0.862, 1.407], [4.25, 8.484, 2.61], [3.587, 8.467, 5.809], [4.706, 0.538, 1.135], [5.833, 0.172, 4.19], [0.098, 3.435, 4.299], [1.809, 1.278, 9.833], [2.632, 3.857, 6.998], [3.834, 1.041, 7.085], [5.702, 4.534, 7.843], [8.496, 6.06, 5.22], [5.475, 5.551, 3.678], [2.509, 6.586, 8.579], [7.633, 8.479, 3.37], [4.936, 3.175, 10.479], [7.558, 3.042, 5.667], [1.823, 0.636, 4.166], [7.42, 3.094, 2.457], [8.605, 7.075, 8.438], [7.115, 9.258, 0.322], [10.213, 6.112, 1.661]], "O": [[5.792, 3.566, 4.382], [1.545, 7.805, 4.17], [7.454, 1.507, 3.919], [0.152, 0.14, 7.99], [7.561, 9.888, 5.033], [1.426, 2.491, 8.187], [9.182, 1.943, 9.026], [6.932, 2.59, 7.634], [5.1, 6.88, 1.4], [6.576, 1.826, 10.102], [2.033, 2.528, 3.043], [0.503, 2.3, 0.29], [10.791, 8.078, 1.431], [5.386, 2.433, 1.824], [7.751, 7.677, 1.494], [7.152, 7.533, 9.839], [10.129, 3.827, 6.66], [3.468, 4.843, 0.257], [9.18, 9.959, 2.864], [3.917, 6.88, 4.292], [8.733, 5.285, 0.552], [8.942, 1.418, 6.177], [6.113, 4.827, 9.914], [1.575, 4.699, 5.367], [3.987, 0.749, 3.349], [6.555, 4.896, 2.031], [5.658, 0.391, 6.327], [3.434, 9.643, 0.937], [5.493, 10.16, 10.283], [8.71, 10.539, 0.162], [7.604, 7.941, 6.897], [4.834, 8.879, 7.61], [3.562, 4.684, 3.004], [7.732, 10.814, 8.374], [2.607, 7.177, 1.468], [1.136, 5.167, 8.094], [6.061, 9.893, 2.184], [10.059, 8.597, 8.551], [8.829, 4.087, 4.206], [3.165, 0.066, 8.799], [4.892, 9.19, 4.426], [6.809, 6.909, 4.365], [0.812, 1.871, 5.547], [9.44, 5.144, 8.816], [8.838, 2.517, 1.131], [0.673, 5.004, 2.899], [1.217, 10.126, 2.576], [2.06, 7.775, 6.968], [0.54, 5.019, 0.238], [2.012, 8.505, 9.642], [3.525, 2.468, 5.58], [3.306, 1.969, 0.282], [3.906, 5.536, 7.364], [0.492, 10.56, 10.707], [9.506, 7.178, 3.651], [4.084, 7.11, 9.942], [2.505, 10.388, 5.92], [9.984, 6.455, 6.674], [7.207, 4.98, 6.506], [4.231, 2.945, 8.321], [10.363, 1.488, 3.387], [10.553, 9.833, 5.168]], "Si": [[7.503, 1.636, 8.81], [3.756, 6.408, 0.559], [10.468, 5.154, 7.533]], "Sn": [[9.108, 0.352, 4.509], [10.59, 1.956, 7.221], [4.03, 2.793, 3.596], [10.802, 8.733, 3.435], [6.933, 6.092, 0.466], [1.53, 8.996, 0.722], [2.164, 5.923, 3.95], [9.688, 10.362, 9.341], [6.684, 9.635, 6.963], [3.984, 9.195, 9.455]]}}, "run_times": ["melt and quench on the learned potential PET-MAD-S 1.6 (with VASP's single points, to correct its pressure), 6 runs (99 atoms): 2,245 to 3,724 s each on 16 vCPUs (AMD EPYC, Intel Xeon).", "r²SCAN+rVV10 relaxation in VASP, 6 runs (99 atoms): 338 to 4,681 s each on 16 vCPUs (AMD EPYC, Intel Xeon).", "r²SCAN response to a field in VASP, 4 runs (99 atoms): 1,466 to 3,001 s each on 16 vCPUs (AMD EPYC, Intel Xeon).", "r²SCAN+rVV10 force constants in VASP, 4 runs (99 atoms): 865 to 1,262 s each on 16 vCPUs (AMD EPYC).", "r²SCAN+rVV10 elastic constants in VASP, 6 runs (99 atoms): 1,552 to 2,347 s each on 16 vCPUs (AMD EPYC, Intel Xeon).", "HSE06 levels in VASP, 4 runs (99 atoms): 319 to 469 s each on 16 vCPUs (AMD EPYC).", "r²SCAN optical spectrum in VASP, 4 runs (99 atoms): 1,719 to 3,307 s each on 16 vCPUs (AMD EPYC)."]}